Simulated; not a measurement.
{"formula": "V12PtGe3", "space_group": "Pmmm", "property": "magnetic ground state among collinear orders", "method": {"name": "r²SCAN", "program": "dft", "known_error": "On metals of V to Ni other than oxides and halides in our tests, it told rightly whether a magnet has a net moment or is an antiferromagnet in 82 of 96, made strong magnets' net moments 14% too large on average, and gave moments to 13 of 22 that have no magnetic order. Its competing phases and elements may have used any of our builds. Put on one zero, their energies agreed within 0.13 meV per atom in nine of ten, but about one magnetic run in fifty ended in another state."}, "notes": ["The moments are spins alone, and a site's is that within a sphere whose radius is about 0.4 of its atom's shortest bond.", "A label such as V1 counts that element's sites, in the structure's order.", "The values with spin–orbit coupling rest on a further run, with no atom moved and the spins started along c. All the others leave it out.", "Plain r²SCAN's moments in the antiferromagnetic metals that we tested were about right where the measured ones are large, but 1 to 2 μB too high where those are about 2 μB or less. Plain r²SCAN also gives moments, small or large, to many metals that have no magnetic order."], "caution": "Some of these results are doubtful; see the notes after them.", "values": {"magnetic_order": "antiferromagnetic", "kind_of_order_is_decided_in_this_method": false, "net_moment_μB_per_formula_unit": 0.0, "site_moments_μB": {"V1": [0.39, -0.39], "V2": [0.29, -0.29]}, "with_spin_orbit": {"sizes_of_spin_moments_μB": {"V": {"from": 0.0, "to": 0.3}}}, "without_it_on_the_same_k_points": {"sizes_of_spin_moments_μB": {"V": {"from": 0.0, "to": 0.33}}}, "list_of_orders": [{"order": "the ground state's order (spins opposed in all of the V2–V2 pairs at 2.36 Å)", "energy_meV_per_magnetic_atom": -0.5}, {"order": "no moments", "energy_meV_per_magnetic_atom": 0}]}, "structure": {"cell": {"a": 4.746, "b": 4.744, "c": 9.503}, "sites": [["V", "2m", 0, 0.2503, 0], ["V", "2n", 0, 0.2489, 0.5], ["V", "2s", 0.5, 0, 0.12], ["V", "2s", 0.5, 0, 0.3697], ["V", "4x", 0.2496, 0.5, 0.2524], ["Pt", "1f", 0.5, 0.5, 0], ["Ge", "1h", 0.5, 0.5, 0.5], ["Ge", "2q", 0, 0, 0.2518]], "relaxed_in": "r²SCAN", "starting_structure": "a calculated one from the Alexandria database"}, "ground_state": {"method": "r²SCAN", "program": "dft", "energy_above_hull_meV_per_atom": 1}, "notes_on_the_results": {"notes": ["By their coarse meshes of k-points, the list's energies can be several meV off.", "The magnetic order is undecided, since the lowest states are too close to rank with confidence. The values are for one of them. Spins are opposed in all of the V2–V2 pairs at 2.36 Å and in all of the V1–V1 pairs at 2.37 Å. The spins form alternating (011) layers, 2.1 Å apart. DFT often gives a metal weak moments that the real one lacks, so this one's may not be real.", "This is the lowest state found from 14 collinear starts. The list's distances and energies, per magnetic atom, are from rougher runs with fewer k-points, on the structure relaxed from parallel spins. With the full k-points, and relaxed only where that promised a gain, this state lies 0.6 meV per magnetic atom below the state without moments. Relaxing this order promised next to no gain, so its structure is the one to which the parallel start relaxed. The atoms that count as magnetic here are 1/3 of the V."]}}